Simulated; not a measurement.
{"formula": "Sc4Ni2PtZn", "space_group": "R-3m", "property": "magnetic ground state among collinear orders", "method": {"name": "r²SCAN", "program": "dft", "known_error": "On metals of V to Ni other than oxides and halides in our tests, it told rightly whether a magnet has a net moment or is an antiferromagnet in 82 of 96, made strong magnets' net moments 14% too large on average, and gave moments to 13 of 22 that have no magnetic order. Its competing phases and elements may have used any of our builds. Put on one zero, their energies agreed within 0.13 meV per atom in nine of ten, but about one magnetic run in fifty ended in another state."}, "notes": ["The moments are spins alone, and a site's is that within a sphere whose radius is about 0.4 of its atom's shortest bond.", "The values with spin–orbit coupling rest on a further run, with no atom moved and the spins started along c. All the others leave it out.", "Plain r²SCAN's moments in the antiferromagnetic metals that we tested were about right where the measured ones are large, but 1 to 2 μB too high where those are about 2 μB or less. Plain r²SCAN also gives moments, small or large, to many metals that have no magnetic order."], "caution": "Some of these results are doubtful; see the notes after them.", "structure": {"cell": {"a": 4.561, "c": 22.434}, "sites": [["Sc", "6c", 0, 0, 0.1241], ["Sc", "6c", 0, 0, 0.3743], ["Ni", "6c", 0, 0, 0.2477], ["Pt", "3a", 0, 0, 0], ["Zn", "3b", 0, 0, 0.5]], "relaxed_in": "r²SCAN", "starting_structure": "a calculated one from the Alexandria database"}, "values": {"magnetic_order": "antiferromagnetic", "kind_of_order_is_decided_in_this_method": true, "net_moment_μB_per_formula_unit": 0.0, "site_moments_μB": {"Ni": [0.37, -0.37]}, "with_spin_orbit": {"sizes_of_spin_moments_μB": {"Ni": 0.36}}, "without_it_on_the_same_k_points": {"sizes_of_spin_moments_μB": {"Ni": 0.34}}, "list_of_orders": [{"order": "the ground state's order (spins opposed in all of the Ni–Ni pairs at 4.49 Å)", "energy_meV_per_magnetic_atom": -7.4}, {"order": "no moments", "energy_meV_per_magnetic_atom": 0}]}, "ground_state": {"method": "r²SCAN", "program": "dft", "energy_above_hull_meV_per_atom": 36}, "notes_on_the_results": {"notes": ["By their coarse meshes of k-points, the list's energies can be several meV off.", "Spins are opposed in all of the Ni–Ni pairs at 4.49 Å and in none at 4.56 Å. The spins form alternating (001) layers, 3.6 to 3.8 Å apart. DFT often gives a metal weak moments that the real one lacks, so this one's may not be real.", "This is the lowest state found from 15 collinear starts. The list's distances and energies, per Ni, are from rougher runs with fewer k-points, on the structure relaxed from parallel spins. With the full k-points, and relaxed only where that promised a gain, this state lies 5.7 meV per Ni below the state without moments. Relaxing this order promised next to no gain, so its structure is the one to which the parallel start relaxed."]}}